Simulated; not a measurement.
{"title": "Infrared bands before and after a step. First ligand exchange, on amorphous SiO₂ with 4.1 OH per nm²: SiH₃(NiPr₂) binds at O–H and loses NiPr₂ as HNiPr₂", "sort": "first ligand exchange", "process": "Steps of this sort occur in a precursor's half-cycle of atomic layer deposition. These molecules and this surface are one of many combinations that were calculated for comparison, and need not be a working process.", "equation": "O–H* + SiH₃(NiPr₂) → O–SiH₃* + HNiPr₂", "notation": "A star marks what is bound to the surface. NiPr₂ is diisopropylamido.", "surface": "amorphous SiO₂ with 4.1 OH per nm²", "molecules": ["SiH₃(NiPr₂), (diisopropylamino)silane (DIPAS)", "HNiPr₂, diisopropylamine"], "series": [{"series": "on several surfaces: SiH₃(NiPr₂) binds at X–H and loses NiPr₂ as HNiPr₂", "what_changes": "the surface", "here": "amorphous SiO₂ with 4.1 OH per nm²"}, {"series": "on amorphous SiO₂ with 4.1 OH per nm²: SiH₃L binds at O–H and loses L as HL", "what_changes": "the ligand L", "here": "NiPr₂"}, {"series": "on amorphous SiO₂ with 4.1 OH per nm²: SiH₃(NiPr₂) binds at O–H and loses L as HL", "what_changes": "which ligand L reacts", "here": "NiPr₂"}], "method": {"structures": "The slab was cut from a glass that the learned potential PET-MAD-S 1.6 quenched from the melt, and that r²SCAN+rVV10 relaxed to zero stress. Its lower part is held, and the cut bonds there are capped with H or OH. That potential chose which silanols to condense, and annealed the top, and r²SCAN+rVV10 then chose among several forms. This is one patch of 1.5 nm² of one glass, whose sites differ from each other and from other patches'. It has strained small rings, and hollows about 5 Å deep. A learned potential (or in a few steps a rule) proposed the step's product, and r²SCAN+rVV10 in our DFT code relaxed it and the surface before the step. Lower forms may exist. The periodic cell is 12.05 by 12.04 Å at 91°, with about 10 Å of vacuum along z. For this record each method relaxed all but the 34 held atoms again, in that same cell, by our quasi-Newton optimiser on VASP's forces, to 0.015 eV/Å unless a doubt says otherwise.", "dft": "Plane-wave PAW DFT in VASP 6.6.1, with a cutoff of 520 eV, the Γ point alone, Gaussian smearing of 0.01 eV, a dipole correction, and no spin unless a note says so. A value is r²SCAN+rVV10's unless it names another method.", "vibrations": "Each method's force constants are from central differences of its forces, at ±0.03 Å, or ±0.015 Å for an H on C, N, O, F or another H. Only the atoms whose positions are listed move: the added and the reacting groups, some other groups whose bond to H the step stretches, shortens or turns, and some of the atoms that hold them. The others are held in place, and atoms that a translation of the slab relates share their constants.", "bands": "A band gathers nearby modes with one assignment, and gives their summed intensity and their mean wavenumber, weighted by the intensities of r²SCAN+rVV10's modes. Another method's modes, and those with every moving H replaced by D, are matched by overlap, and left out where that is poor. Modes under 300 cm⁻¹ aren't given, nor the slab's own, nor most that are dark because like groups move out of phase. A band's coupling is the kinetic energy that the held neighbours would have as free masses, as a share of its own. It's stated from 4%, where the band is less sure, and the band is left out from 8%, or from 30% for a ligand's own motion. Some that are given still lie among the slab's own phonons, and would mix with them.", "assignments": "Our code makes the assignments, by each bond's share of the potential energy and the bends' kinetic energies. Shares are rough for bends, and for bonds in a ring or a bridge, so a name with a share under half is unsure too. “On” lists a group's bonded neighbours, and a dash says nothing of a bond's order. Symmetric and antisymmetric compare a bridge's bonds to like atoms, and otherwise the like bonds of the atom that is named first. A skeletal bend changes the directions of the named atom's bonds to heavy atoms. Its share is scaled down above 1100 cm⁻¹, where such motion is mostly recoil. A group is called hydrogen-bonded if its H points towards a C, N, O or F within 2.2 Å, and weakly so within 2.6 Å. Those limits are 2.3 and 2.9 Å for a heavier chalcogen or halogen, and 1.8 and 2.05 Å for a hydride. A force constant is the Cartesian one between the bond's two atoms, along the bond, and not a valence one.", "intensities": "An intensity is the usual double-harmonic one, per mole of cells, for only the named directions of the field. The normal one is from the slope of the whole cell's dipole, so it includes the slab's screening, and is that for a field in the vacuum. That slope is found from the forces in fields of ±0.1 V/Å in PBEsol, and otherwise from the displacements. The in-plane one sums both directions, from PBEsol's Born charges by perturbation theory, with no dipole correction. These are rough on so few k-points, and what their sum misses zero by is taken off the slab's own heavy atoms. ", "anharmonicity": "“With anharmonicity” is an estimate for stretches of H, which takes each bond as a Morse oscillator whose exponent is from DFT's forces at ±0.06 Å, with one exponent for all of a carbon's H. It's rough for hydrogen-bonded groups."}, "known_errors": ["Against 27 measured bands of groups on oxides and nitrides, mostly as powders or films, r²SCAN+rVV10's wavenumbers (with anharmonicity for stretches of H, and otherwise harmonic) are a median 1.5% off, or 27 cm⁻¹, with 11 too high. 25 are within 6%, and the worst is 9% off. Of 24 differences of 20 cm⁻¹ or more between like bands, 19 have the right sign, and their median error is 60%. 2 more measured bands couldn't be matched with a calculated one. 1 hadn't finished, and couldn't turn the verdict. That missed our marks, which were a median of 2.5%, nine in ten within 6%, four signs in five, and differences to 50%.", "Intensities weren't checked on surfaces. In 21 measured bands of 8 small gases, r²SCAN+rVV10's are a median 18% off, and lie between 0.7 and 1.6 times the measured ones, which are themselves unsure by 10 to 20%.", "The former's intensities of over 10 km/mol changed by a median of under 1% (at most 87%).", "The former's intensities of over 10 km/mol changed by a median 3% (at most 25%).", "Wavenumbers are unscaled, and are for this one structure at rest, with its periodic images moving in phase. Overtones, Fermi resonances, line widths, temperature, other conformers and sites, and coupling to groups that are held are all left out."], "before_the_step": {"moving_atoms": "Si₄H₄O₄", "modes_given": "13 of 36", "bands": [{"assignment": "O–H stretch of OH on Si", "at": "O92 O98", "modes": 2, "harmonic_per_cm": {"r²SCAN+rVV10": 3847, "rev-vdW-DF2": 3717, "PBEsol": 3741}, "range_per_cm": [3844, 3851], "by_field_per_cm": {"normal": 3850, "in_plane": 3845}, "with_anharmonicity_per_cm": 3663, "harmonic_with_D_per_cm": 2802, "bond_Å": {"r²SCAN+rVV10": 0.96, "rev-vdW-DF2": 0.97, "PBEsol": 0.97}, "force_constant_eV_per_Å2": 50.7}, {"assignment": "O–H stretch of hydrogen-bonded OH on Si", "at": "O100", "modes": 1, "harmonic_per_cm": {"r²SCAN+rVV10": 3607, "rev-vdW-DF2": 3443, "PBEsol": 3332}, "with_anharmonicity_per_cm": 3393, "harmonic_with_D_per_cm": 2626, "normal_intensity_km_per_mol": {"r²SCAN+rVV10": 0.3, "rev-vdW-DF2": 0.0, "PBEsol": 1.4}, "bond_Å": {"r²SCAN+rVV10": 0.972, "rev-vdW-DF2": 0.985, "PBEsol": 0.994}, "force_constant_eV_per_Å2": 44.3, "hydrogen_bond": "1.89 Å from H to O"}, {"assignment": "O–H stretch of hydrogen-bonded OH on Si", "at": "O96", "modes": 1, "harmonic_per_cm": {"r²SCAN+rVV10": 3516, "rev-vdW-DF2": 3373, "PBEsol": 3269}, "with_anharmonicity_per_cm": 3277, "harmonic_with_D_per_cm": 2565, "bond_Å": {"r²SCAN+rVV10": 0.973, "rev-vdW-DF2": 0.985, "PBEsol": 0.993}, "force_constant_eV_per_Å2": 42.7, "hydrogen_bond": "1.70 Å from H to O"}, {"assignment": "bend of OH on Si", "at": "O100", "modes": 1, "harmonic_per_cm": {"r²SCAN+rVV10": 1073, "rev-vdW-DF2": 1074, "PBEsol": 1121}, "harmonic_with_D_per_cm": 827}, {"assignment": "Si–O stretch of OH on Si", "at": "O92 O96 O98 O100", "share_percent": 79, "mixed_with": "motion of the slab's own bonds (16%)", "modes": 4, "harmonic_per_cm": {"r²SCAN+rVV10": 973, "rev-vdW-DF2": 945, "PBEsol": 960}, "range_per_cm": [947, 987], "by_field_per_cm": {"normal": 978, "in_plane": 970}, "harmonic_with_D_per_cm": 960, "bond_Å": {"r²SCAN+rVV10": 1.618, "rev-vdW-DF2": 1.631, "PBEsol": 1.628}, "force_constant_eV_per_Å2": 28.2}, {"assignment": "bend of OH on Si", "at": "O98", "modes": 1, "harmonic_per_cm": {"r²SCAN+rVV10": 921, "rev-vdW-DF2": 911, "PBEsol": 908}}, {"assignment": "bend of OH on Si", "at": "O92 O96", "share_percent": 59, "mixed_with": "Si–O stretch of OH on Si (18%); motion of the slab's own bonds (18%)", "modes": 2, "harmonic_per_cm": {"r²SCAN+rVV10": 862, "rev-vdW-DF2": 846, "PBEsol": 843}, "range_per_cm": [846, 878], "by_field_per_cm": {"normal": 853, "in_plane": 863}}, {"assignment": "torsion of OH on Si", "at": "O100", "coupling_percent": 7, "modes": 1, "harmonic_per_cm": {"r²SCAN+rVV10": 528, "rev-vdW-DF2": 544}, "harmonic_with_D_per_cm": 387}], "strongest_left_out_for_their_coupling": ["torsion of OH on Si", "skeletal bend at Si on four O"], "agreement": "rev-vdW-DF2's wavenumbers lie a mean 1.8% below r²SCAN+rVV10's, and it agrees on the order of 6 of 6 pairs of bands 20 to 200 cm⁻¹ apart. PBEsol's wavenumbers lie a mean 2.6% below r²SCAN+rVV10's, and it agrees on the order of 6 of 6 pairs of bands 20 to 200 cm⁻¹ apart.", "positions_Å": "Si71 10.34 0.70 13.23; Si72 8.27 6.40 13.46; Si74 7.40 1.83 13.58; Si79 11.20 6.58 13.61; O92 11.33 0.78 14.50; H93 11.51 1.64 14.88; O96 8.53 5.05 14.32; H97 7.86 4.39 14.56; O98 7.22 2.84 14.85; H99 7.03 2.46 15.71; O100 11.26 5.30 14.60; H101 10.37 4.94 14.76"}, "after_the_step": {"moving_atoms": "Si₅H₆O₄", "modes_given": "19 of 45", "bands": [{"assignment": "O–H stretch of weakly hydrogen-bonded OH on Si", "at": "O100", "modes": 1, "harmonic_per_cm": {"r²SCAN+rVV10": 3753, "rev-vdW-DF2": 3598, "PBEsol": 3543}, "with_anharmonicity_per_cm": 3553, "harmonic_with_D_per_cm": 2734, "bond_Å": {"r²SCAN+rVV10": 0.963, "rev-vdW-DF2": 0.976, "PBEsol": 0.979}, "force_constant_eV_per_Å2": 48.4, "hydrogen_bond": "1.93 Å from H to H"}, {"assignment": "O–H stretch of hydrogen-bonded OH on Si", "at": "O96", "modes": 1, "harmonic_per_cm": {"r²SCAN+rVV10": 3599, "rev-vdW-DF2": 3429, "PBEsol": 3330}, "with_anharmonicity_per_cm": 3383, "harmonic_with_D_per_cm": 2621, "bond_Å": {"r²SCAN+rVV10": 0.973, "rev-vdW-DF2": 0.986, "PBEsol": 0.993}, "force_constant_eV_per_Å2": 44.2, "hydrogen_bond": "1.90 Å from H to O"}, {"assignment": "O–H stretch of hydrogen-bonded OH on Si", "at": "O98", "modes": 1, "harmonic_per_cm": {"r²SCAN+rVV10": 3435, "rev-vdW-DF2": 3283, "PBEsol": 3147}, "with_anharmonicity_per_cm": 3187, "harmonic_with_D_per_cm": 2504, "normal_intensity_km_per_mol": {"r²SCAN+rVV10": 0.0, "rev-vdW-DF2": 0.0, "PBEsol": 0.0}, "bond_Å": {"r²SCAN+rVV10": 0.979, "rev-vdW-DF2": 0.992, "PBEsol": 1.001}, "force_constant_eV_per_Å2": 40.8, "hydrogen_bond": "1.68 Å from H to O"}, {"assignment": "Si–H stretch of SiH₃ on O", "at": "Si102", "modes": 2, "harmonic_per_cm": {"r²SCAN+rVV10": 2255, "rev-vdW-DF2": 2192, "PBEsol": 2188}, "range_per_cm": [2239, 2273], "by_field_per_cm": {"normal": 2271, "in_plane": 2240}, "with_anharmonicity_per_cm": 2180, "harmonic_with_D_per_cm": 1622, "normal_intensity_km_per_mol": {"r²SCAN+rVV10": 63, "rev-vdW-DF2": 57, "PBEsol": 48}, "in_plane_intensity_km_per_mol": {"PBEsol": 76}, "bond_Å": {"r²SCAN+rVV10": 1.477, "rev-vdW-DF2": 1.487, "PBEsol": 1.491}, "force_constant_eV_per_Å2": 17.3}, {"assignment": "Si–H stretch of SiH₃ on O", "at": "Si102", "modes": 1, "harmonic_per_cm": {"r²SCAN+rVV10": 2169, "rev-vdW-DF2": 2093, "PBEsol": 2089}, "with_anharmonicity_per_cm": 2093, "harmonic_with_D_per_cm": 1557, "normal_intensity_km_per_mol": {"r²SCAN+rVV10": 6.2, "rev-vdW-DF2": 6.7, "PBEsol": 6.8}, "in_plane_intensity_km_per_mol": {"PBEsol": 480}, "bond_Å": {"r²SCAN+rVV10": 1.492, "rev-vdW-DF2": 1.504, "PBEsol": 1.51}, "force_constant_eV_per_Å2": 15.5}, {"assignment": "bend of OH on Si", "at": "O96", "modes": 1, "harmonic_per_cm": {"r²SCAN+rVV10": 1143, "rev-vdW-DF2": 1148, "PBEsol": 1189}, "harmonic_with_D_per_cm": 857}, {"assignment": "antisymmetric Si–O stretch of O on two Si", "at": "O92", "modes": 1, "harmonic_per_cm": {"r²SCAN+rVV10": 1121, "rev-vdW-DF2": 1081, "PBEsol": 1101}, "harmonic_with_D_per_cm": 1112, "bond_Å": {"r²SCAN+rVV10": 1.622, "rev-vdW-DF2": 1.635, "PBEsol": 1.629}, "force_constant_eV_per_Å2": 26.7}, {"assignment": "Si–O stretch of OH on Si", "at": "O98", "share_percent": 55, "mixed_with": "bend of OH on Si (22%); motion of the slab's own bonds (21%)", "modes": 1, "harmonic_per_cm": {"r²SCAN+rVV10": 1057, "rev-vdW-DF2": 1039, "PBEsol": 1059}, "harmonic_with_D_per_cm": 1026, "bond_Å": {"r²SCAN+rVV10": 1.594, "rev-vdW-DF2": 1.607, "PBEsol": 1.601}, "force_constant_eV_per_Å2": 32.2}, {"assignment": "bend of OH on Si", "at": "O98", "share_percent": 43, "mixed_with": "Si–O stretch of OH on Si (27%); umbrella of SiH₃ on O (17%)", "modes": 1, "harmonic_per_cm": {"r²SCAN+rVV10": 994, "rev-vdW-DF2": 974, "PBEsol": 990}}, {"assignment": "umbrella of SiH₃ on O", "at": "Si102", "share_percent": 61, "modes": 1, "harmonic_per_cm": {"r²SCAN+rVV10": 984, "rev-vdW-DF2": 947, "PBEsol": 931}}, {"assignment": "antisymmetric deformation of SiH₃ on O", "at": "Si102", "share_percent": 73, "modes": 2, "harmonic_per_cm": {"r²SCAN+rVV10": 952, "rev-vdW-DF2": 920, "PBEsol": 896}, "range_per_cm": [951, 963], "by_field_per_cm": {"normal": 963, "in_plane": 951}, "harmonic_with_D_per_cm": 690}, {"assignment": "Si–O stretch of OH on Si", "at": "O96 O100", "share_percent": 65, "mixed_with": "motion of the slab's own bonds (20%)", "modes": 2, "harmonic_per_cm": {"r²SCAN+rVV10": 949, "rev-vdW-DF2": 919, "PBEsol": 919}, "range_per_cm": [925, 954], "harmonic_with_D_per_cm": 936, "bond_Å": {"r²SCAN+rVV10": 1.628, "rev-vdW-DF2": 1.642, "PBEsol": 1.64}, "force_constant_eV_per_Å2": 26.1}, {"assignment": "bend of OH on Si", "at": "O100", "share_percent": 50, "mixed_with": "Si–O stretch of OH on Si (27%); motion of the slab's own bonds (20%)", "modes": 1, "harmonic_per_cm": {"r²SCAN+rVV10": 878, "rev-vdW-DF2": 861, "PBEsol": 861}}, {"assignment": "rock of SiH₃ on O", "at": "Si102", "share_percent": 44, "coupling_percent": 5, "modes": 2, "harmonic_per_cm": {"r²SCAN+rVV10": 743, "rev-vdW-DF2": 712, "PBEsol": 700}, "range_per_cm": [738, 755], "by_field_per_cm": {"normal": 755, "in_plane": 739}}, {"assignment": "torsion of OH on Si", "at": "O96", "coupling_percent": 6, "modes": 1, "harmonic_per_cm": {"r²SCAN+rVV10": 494, "rev-vdW-DF2": 518, "PBEsol": 583}, "harmonic_with_D_per_cm": 362, "in_plane_intensity_km_per_mol": {"PBEsol": 0.3}}], "strongest_left_out_for_their_coupling": ["torsion of OH on Si", "skeletal bend at SiH₃ on O", "symmetric Si–O stretch of O on two Si"], "agreement": "rev-vdW-DF2's wavenumbers lie a mean 2.5% below r²SCAN+rVV10's, and it agrees on the order of 28 of 28 pairs of bands 20 to 200 cm⁻¹ apart. PBEsol's wavenumbers lie a mean 2.0% below r²SCAN+rVV10's, and it agrees on the order of 28 of 28 pairs of bands 20 to 200 cm⁻¹ apart.", "positions_Å": "Si71 10.30 0.70 13.22; Si72 8.24 6.47 13.48; Si74 7.39 1.86 13.63; Si79 11.20 6.60 13.59; O92 11.22 0.89 14.53; O96 8.35 5.12 14.38; H97 9.25 4.94 14.69; O98 7.31 2.77 14.94; H99 7.53 3.71 14.82; O100 11.11 5.31 14.59; H101 11.82 4.66 14.62; Si102 12.66 1.54 14.95; H103 12.79 1.48 16.42; H104 12.71 2.96 14.51; H105 13.77 0.81 14.29"}, "difference_spectrum": {"about": "r²SCAN+rVV10's harmonic spectrum of the moving groups alone, after the step less before, for a field along the normal, with Gaussian lines 20 cm⁻¹ wide at half height. These are its largest peaks above 1030 cm⁻¹ that come from the bands given, each as the km/mol of one line of the same height. A band that only shifts makes a loss beside a gain, though one of the two can be too low or too weak to be listed. Gases aren't included. Nor are any groups that were held, whose intensities can change by as much or more, as an adsorbate screens or turns them.", "peaks": [{"per_cm": 3850, "mostly": "O–H stretch of OH on Si"}, {"per_cm": 3753, "mostly": "O–H stretch of weakly hydrogen-bonded OH on Si"}, {"per_cm": 3599, "mostly": "O–H stretch of hydrogen-bonded OH on Si"}, {"per_cm": 3516, "mostly": "O–H stretch of hydrogen-bonded OH on Si"}, {"per_cm": 2273, "gain": 59, "mostly": "Si–H stretch of SiH₃ on O"}, {"per_cm": 2240, "gain": 3.9, "mostly": "Si–H stretch of SiH₃ on O"}, {"per_cm": 2169, "gain": 6.2, "mostly": "Si–H stretch of SiH₃ on O"}, {"per_cm": 1121, "mostly": "antisymmetric Si–O stretch of O on two Si"}, {"per_cm": 1074, "mostly": "bend of OH on Si"}, {"per_cm": 1052, "mostly": "Si–O stretch of OH on Si"}], "held_groups": "By PBEsol's forces in fields of ±0.1 V/Å, and with each bond as a local mode, the held bonds' stretches' summed normal intensity goes from 32 to 14 km/mol for 2 O–H."}, "run_times": ["r²SCAN+rVV10 relaxation in VASP, after a rough warm-up in PBEsol, 2 runs (101 to 104 atoms): 387 to 1,249 s each on 32 vCPUs (AMD EPYC, Intel Xeon).", "r²SCAN+rVV10 force constants and dipole derivatives by finite differences in VASP, after a rough warm-up in PBEsol, 13 runs (101 to 104 atoms): 1,136 to 7,499 s each on 32 vCPUs (AMD EPYC, Intel Xeon).", "rev-vdW-DF2 relaxation in VASP, after a rough warm-up in PBEsol, 2 runs (101 to 104 atoms): 945 to 988 s each on 16 vCPUs (Intel Xeon).", "rev-vdW-DF2 force constants and dipole derivatives by finite differences in VASP, after a rough warm-up in PBEsol, 12 runs (101 to 104 atoms): 728 to 6,518 s each on 16 vCPUs (AMD EPYC, Intel Xeon).", "PBEsol relaxation in VASP, after a rough warm-up in PBEsol, 2 runs (101 to 104 atoms): 729 to 11,885 s each on 16 vCPUs (AMD EPYC, Intel Xeon).", "PBEsol force constants and dipole derivatives by finite differences in VASP, after a rough warm-up in PBEsol, 12 runs (101 to 104 atoms): 426 to 2,115 s each on 16 vCPUs (AMD EPYC, Intel Xeon).", "PBEsol Born charges by perturbation theory in VASP, after a rough warm-up in PBEsol, 2 runs (101 to 104 atoms): 2,374 to 6,532 s each on 16 vCPUs (AMD EPYC, Intel Xeon).", "PBEsol forces in two fields along the normal in VASP, after a rough warm-up in PBEsol, 2 runs (101 to 104 atoms): 231 to 335 s each on 16 vCPUs (AMD EPYC)."]}